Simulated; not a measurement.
{"formula": "Ca3Cr2O7", "space_group": "Cmc2_1", "property": "lattice thermal conductivity", "of": {"temperature_K": 600}, "method": {"name": "the phonons' Boltzmann equation with three-phonon, four-phonon and isotope scattering but none by spins, and wave-like tunnelling between branches, on forces from r²SCAN+U", "program": "The DFT code, phono3py 4.13 and FourPhonon 1.3, with our own scripts for the force constants", "known_error": "Our test against measurement left out runs that failed such a check."}, "notes": ["The crystal is taken as perfectly ordered, and any mixing of its elements on one kind of site, as in a solid solution, would usually lower the conductivity, and greatly if their masses differ widely.", "The forces are those of the antiferromagnetic state that was calculated, at 0 K. Heat that the spins carry is left out, and so is their scattering of phonons. That scattering would lower the lattice's part, above all where the spins are disordered. In our test at 300 K, MnF₂, MnO and MnTe, and NiO and Fe₂O₃ with a U, came out at 0.7 to 1.4 times their measured conductivities, but Cr₂O₃ at 3.4 times.", "An element's sites are numbered in the order in which the structure lists them.", "Wavevectors q are in the reciprocal axes of the conventional cell.", "The remaining notes are on the crystal's structure and ground state.", "r²SCAN+U can choose the wrong magnetic order, or give one to a crystal that really has none."], "caution": "Some of these results are doubtful; see the notes after them.", "values": {"conductivity_W_per_m_K": null}, "structure": {"cell": {"a": 19.051, "b": 5.35, "c": 5.308}, "sites": [["Ca", "4a", 0, 0.2449, 0], ["Ca", "8b", 0.1848, 0.2392, 0.0516], ["Cr", "8b", 0.0986, 0.2518, 0.5296], ["O", "4a", 0, 0.309, 0.5359], ["O", "8b", 0.0858, 0.036, 0.2531], ["O", "8b", 0.1084, 0.4639, 0.805], ["O", "8b", 0.1964, 0.201, 0.5179]], "relaxed_in": "r²SCAN+U (U = 1 eV on Cr)", "starting_structure": "a calculated one from the Materials Project"}, "ground_state": {"method": "r²SCAN+U", "program": "dft", "energy_above_hull_meV_per_atom": 35, "magnetic_order": "antiferromagnetic"}, "notes_on_the_results": {"notes": ["The conductivity isn't settled, since the fitted force constants miss the cubic forces by 31.6%, where the limit is 25%. That is a failure of the fit, which in a magnet or a metal can come of the electrons changing their state as the atoms move.", "The solution itself came to 2.55 W/(m K), as a mean over directions. That and the figures below may be far off, and count as no values. The force constants were fitted to the forces in 70 randomly displaced supercells, with Born charges found by perturbation theory with PBEsol+U, on the crystal as relaxed in that, with a U of 2.8 eV on Cr.", "By direction, the solution came to 2.28 W/(m K) along a, 2.63 along b and 2.73 along c.", "The heat capacity is 3.43 MJ/(m³ K). In displacements as large as classical thermal motion's, the cubic forces are 21% of the harmonic ones. The strongest bonds set that figure, which says little of a loosely held atom. Over all the modes, most of which carry little heat, the phonons' widths are on average 6.7% of their frequencies. Four-phonon collisions make 11% of the scattering of those that carry the heat.", "Half of the heat is carried by phonons below 74 cm⁻¹, and nine tenths below 323, in a spectrum that reaches 792. Half is carried by free paths of over 12 nm, in modes that hold 0.28% of the heat capacity. Half is carried by phonons that are faster than 4.0 km/s, and half by those that live longer than 3.2 ps. These medians follow whichever modes still carry the heat, so more scattering can raise them.", "By frequency, in steps of 50 cm⁻¹ from zero, the shares of the heat are 28, 44, 7, 4, 3, 3, 2, 2 and 3%, with 4% above 450. By branch, counted from the lowest at each wavevector, the first 6 carry 24, 27, 22, 1, 1 and 1%, and the other 66 together 23%.", "These are the 8 modes with the largest shares of the heat on this mesh of 294 wavevectors, each with its number of equivalent wavevectors, its frequency, speed and lifetime, and their joint share: branch 3 at q = (1/3, 1/7, 0), ×4, 84 cm⁻¹, 7.4 km/s, 4.1 ps, 5.6%; branch 3 at q = (1/3, 0, 1/7), ×4, 83 cm⁻¹, 6.9 km/s, 3.7 ps, 4.3%; branch 1 at q = (1/3, 0, 0), ×2, 25 cm⁻¹, 4.2 km/s, 27 ps, 4.2%; branch 1 at q = (0, 0, 1/7), ×2, 41 cm⁻¹, 4.5 km/s, 12 ps, 3.9%; branch 1 at q = (0, 1/7, 0), ×2, 39 cm⁻¹, 4.3 km/s, 12 ps, 3.3%; branch 3 at q = (0, 1/7, 0), ×2, 67 cm⁻¹, 6.9 km/s, 4.4 ps, 3.3%; branch 3 at q = (0, 0, 1/7), ×2, 66 cm⁻¹, 6.7 km/s, 4.4 ps, 3.2%; branch 2 at q = (1/3, 0, 0), ×2, 28 cm⁻¹, 4.7 km/s, 16 ps, 3.1%. The modes nearest Γ also stand for the longer waves that the mesh misses, so their shares, and those of the lowest frequencies, depend on the mesh.", "It would be 7% higher without four-phonon scattering, the same with one isotope of each element, and the same by relaxation times, which treat every collision as resisting the flow. Tunnelling between modes gives 45% of it, or 1.1 W/(m K), which is left out of the shares of the heat above. Our own correction for the longest sound waves, which phono3py's mesh samples poorly, gives 11% of the conductivity. In grains of 100 nm, whose walls scatter every phonon, it is 2.29 W/(m K), or 90% as much. That includes 1.1 W/(m K) of tunnelling, which was calculated again with the walls' scattering added to the modes' widths. Of the heat in those grains, tunnelling aside, half is carried below 83 cm⁻¹ and nine tenths below 369, and the lowest three branches carry 67%. With tunnelling, the conductivity within such a grain is 2.02 W/(m K) along a, 2.39 along b and 2.47 along c. Tunnelling isn't calculated again for the mean values without four-phonon scattering and with one isotope of each element, but is held at 1.1 W/(m K).", "By the fitted force constants, the lowest optical mode at Γ is 116 cm⁻¹, moving the atoms mostly along c, with 46% of its kinetic energy on Ca (46% on Ca2), 27% on Cr and 27% on O (24% on O3); and the lowest mode of the waves that double the cell, at the zone-boundary point q = (1, 0, 0), is 62 cm⁻¹, moving the atoms mostly along b, with 35% of its kinetic energy on Cr, 34% on O (12% on O2 and 11% on O3) and 31% on Ca (20% on Ca1 and 11% on Ca2). A mode can be low because its atoms are heavy, so these shares needn't show which atom is held most loosely.", "At 600 K its phonons are strongly damped. Heat then also shifts their frequencies, which is left out, and can change the value by a third or more.", "A separate calculation of its harmonic spectrum, by frozen waves, found no imaginary mode at its own wavevectors.", "The remaining notes are on the crystal's structure and ground state.", "In our tests on oxides of tetravalent or pentavalent Cr, so narrow a gap in r²SCAN with a U was typically a quarter of HSE06's. So it may be several times too narrow, though the only one that we could set against measurement was too wide."]}, "run_times": {"this_property": ["Drawing of randomly displaced supercells: 3 s on 4 vCPUs (AMD EPYC).", "r²SCAN+U single point, 74 runs (spin-polarised): from 29 s (72 atoms, 6 k-points) to 8.4 min (120 atoms, 6 k-points) on 16 vCPUs, summing to 2.7 h.", "PBEsol+U single point, 4 runs (24 atoms, spin-polarised): from 11 s (24 k-points, light settings) to 93 s (36 k-points) on 4 vCPUs, summing to 3.1 min.", "PBEsol+U single point, 2 runs (24 atoms, spin-polarised): 22 s (144 k-points) and 28 s (160 k-points) on 16 vCPUs (AMD EPYC).", "PBEsol+U search for the lowest filling of the orbitals, 2 runs (24 atoms, 15 k-points, spin-polarised, light settings): 51 s to 2.0 min each on 4 vCPUs (Intel Xeon).", "PBEsol+U relaxation (24 atoms, 64 k-points, spin-polarised, 8 steps): 32 s on 16 vCPUs (AMD EPYC).", "PBEsol+U single point with band energies, 2 runs (24 atoms, 144 k-points, spin-polarised): 27 s (bands at 64 k-points) and 58 s (bands at 150 k-points) on 16 vCPUs (AMD EPYC).", "PBEsol+U DFPT permittivity and Born charges with their ground state (24 atoms, 144 k-points, further k-points of its own for the field's response, spin-polarised): 3.0 min on 16 vCPUs (AMD EPYC).", "phono3py and FourPhonon, phonon Boltzmann transport with three-phonon scattering and randomly sampled four-phonon processes, after a fit of force constants to given forces (24 atoms, 294 three-phonon q-points): 7.1 min on 16 vCPUs (AMD EPYC).", "Together these used 47 vCPU-hours."]}}